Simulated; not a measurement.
{"material": "amorphous SiO₂/largely crystalline HfO₂ with an oxide layer of 75% Pa and 25% Eu", "family": "dipole layers between amorphous silica and largely crystalline hafnia", "design": {"dopant": "Pa", "codopant": "Eu", "share": 25}, "added_cations_1e14_per_cm2": {"Eu": 1.81, "Pa": 5.44}, "method": "Learned potentials made this structure. NEP89 quenched the two films, and PET-MAD relaxed them, and then, with every mass set to 25 u, melted the middle of the stack at 5000 K, held it at 3200 K for 4.5 ps, cooled it to 1400 K in 9 ps and then to 100 K, and relaxed it. r²SCAN in VASP at 420 eV (PAW, Γ point, dipole correction) then relaxed it for up to 12 steps, towards 0.12 eV/Å. Atoms tagged 0 stayed where the potentials put them, and those tagged 2 moved as one body. A threshold shift is the vacuum step of a blank, which is the same stack with a layer of HfO₂, less this stack's. The learned potential is poor for open 4f shells, so it melted Y in place of Eu, and only the DFT relaxation tells the two apart. There Eu is trivalent, with its 4f electrons held in the core, so their levels are left out of the gap. Our DFT code has no PAW file of Eu, Gd or Yb with 4f in the core, so VASP calculated these cells. The undoped ones are our DFT code's.", "check_against_measurements": "This method missed its check: for six elements, differences between mean shifts were 0.32 V off, where 0.25 was allowed and predicting no change gives 0.44. That supports a large change's direction, and not its size. The other quantities are unchecked. No measured shift was compared for Eu. No measured shift was compared for Pa.", "limits": "There is no silicon channel, gate metal or fixed charge, and the layer was put at the interface by hand. The potentials have no explicit long-range electrostatics. PET-MAD's energies favour large dipoles more than r²SCAN's do, so it probably exaggerates differences between layers. The slab's free faces can set its gap. The melt's height is fixed by an assumed volume for each oxide, which the added thickness mostly repeats.", "note": "This is one small glass. Its step scatters from glass to glass by 0.6 to 1.2 V, depending on the layer, so only the mean of many is a prediction. A state's shares are of its weight inside VASP's PAW spheres, and another division would give other shares.", "zero_of_the_shifts": "The blank only adds HfO₂ to HfO₂, which should shift nothing, yet its vacuum step lies 0.26 ± 0.05 V from that of the stack with no layer, for an unknown cause. So the zero of these shifts is unsure by about that much, and those from the blank were mostly more negative than the measured ones.", "threshold_shift_of_all_cells_V": {"mean": -0.34, "standard_error": 0.055, "cells": 128, "mean_from_the_stack_with_no_layer": -0.075}, "r2SCAN": {"vacuum_step_hafnia_less_silica_eV": -1.522, "slab_gap_eV": 3.096, "highest_filled_state_shares": {"O": 0.76, "Si": 0.0, "Hf": 0.01, "Pa": 0.22, "Eu": 0.02}, "lowest_empty_state_shares": {"O": 0.02, "Si": 0.0, "Hf": 0.02, "Pa": 0.96, "Eu": 0.0}, "threshold_shift_V": -0.3, "largest_force_left_eV_per_angstrom": 0.405, "dopants": {"Eu": {"effective_coordination_number": 5.59, "oxygen_bond_angstrom": 2.337, "share_of_its_oxygens_on_Si": 0.25, "share_of_its_oxygens_on_Hf": 0.42}, "Pa": {"effective_coordination_number": 5.38, "oxygen_bond_angstrom": 2.177, "share_of_its_oxygens_on_Si": 0.22, "share_of_its_oxygens_on_Hf": 0.52}}, "Si_O_Si_bridges": 45, "oxygens_on_one_Si": 7, "O_O_bonds": 0}, "structure_from_the_learned_potentials": {"cell_angstrom": [10.5, 10.5, 30.0], "elements": "O O Si O O O O O O Si Si Si Si O O Si O Si O O O Si Si O O Si O O Si O O O O Si O Si Si O O Si O O O O O O O O Si O O O Si O O O O Si Si Si Si O Si Si O O O O O Si O O Hf O O Hf O Hf Hf O O O Hf Hf O O Hf O Hf O Hf O O O Hf O Hf O O O O O Hf O O O O O O O O O O O O O O O O Hf O O Hf Hf O O O Hf O O Hf Hf O O O Hf O O Hf Hf O Hf Hf Hf Pa Pa O O O Pa O O O O O Pa Pa Eu O Pa O O O O O Eu O O O O", "tags": "11001001010010001110111011101010100111100110100101100101011000010011101021212121212121112222221211111221222211121111211111121122221122221221212211111111111111111111111111", "positions_angstrom": [[9.397, 0.905, 14.083], [4.532, 8.439, 10.114], [0.344, 5.976, 6.373], [9.718, 9.804, 5.562], [4.369, 1.893, 10.292], [4.152, 6.838, 8.06], [7.251, 0.693, 5.446], [9.261, 5.125, 11.426], [0.529, 8.757, 7.681], [8.159, 0.312, 13.232], [0.458, 9.596, 9.053], [3.5, 6.407, 6.633], [5.27, 5.184, 12.002], [6.832, 5.11, 6.923], [0.654, 3.058, 8.105], [5.507, 4.121, 6.792], [7.055, 0.114, 9.865], [9.43, 8.516, 11.53], [7.79, 5.572, 9.274], [6.113, 8.684, 8.066], [0.888, 2.63, 10.69], [5.279, 3.169, 9.824], [8.011, 5.959, 10.827], [4.323, 5.068, 6.176], [0.476, 9.65, 12.132], [1.911, 9.528, 11.419], [5.078, 4.324, 13.347], [5.189, 3.599, 8.3], [0.187, 2.077, 9.354], [5.562, 2.706, 5.92], [10.283, 7.323, 12.38], [8.28, 10.356, 7.649], [7.811, 1.326, 12.029], [6.818, 10.139, 8.333], [4.544, 0.043, 5.53], [1.253, 3.354, 12.099], [3.681, 1.646, 11.724], [5.15, 9.017, 12.71], [9.735, 9.187, 10.029], [5.759, 1.071, 6.083], [3.595, 9.379, 7.68], [4.46, 6.548, 12.063], [6.802, 2.782, 10.151], [9.48, 6.137, 7.303], [9.228, 9.172, 15.692], [8.721, 3.647, 7.654], [3.735, 7.748, 5.671], [1.789, 9.182, 9.859], [0.486, 8.895, 6.046], [9.137, 1.872, 9.759], [8.218, 7.537, 10.947], [1.92, 6.02, 6.851], [4.563, 8.34, 8.484], [9.835, 5.226, 14.099], [1.916, 9.595, 5.602], [4.736, 4.39, 10.702], [0.292, 7.362, 5.477], [4.306, 8.089, 11.701], [7.724, 1.496, 10.435], [8.717, 0.44, 6.178], [3.476, 9.358, 6.052], [0.119, 4.393, 5.895], [10.071, 3.192, 6.889], [10.259, 5.698, 12.584], [9.642, 1.796, 6.176], [0.574, 0.648, 8.677], [2.749, 8.351, 12.095], [2.673, 0.432, 11.588], [2.845, 2.97, 12.244], [8.234, 5.179, 7.79], [8.588, 9.359, 12.667], [5.866, 0.78, 7.679], [6.695, 5.92, 23.027], [7.117, 5.903, 17.091], [4.946, 7.033, 22.736], [6.649, 7.052, 18.942], [6.693, 4.547, 24.499], [4.986, 4.334, 20.361], [1.447, 3.256, 24.127], [6.701, 0.509, 20.938], [3.196, 4.547, 24.498], [8.05, 3.405, 18.586], [8.446, 8.506, 24.123], [6.726, 1.797, 19.253], [1.448, 9.762, 22.54], [1.841, 8.135, 19.551], [8.413, 4.459, 20.362], [10.305, 5.652, 20.949], [3.194, 5.92, 23.025], [3.195, 9.797, 24.499], [10.196, 0.673, 23.023], [10.196, 4.55, 24.5], [3.196, 2.106, 24.554], [6.696, 7.356, 24.552], [1.303, 10.025, 20.227], [1.447, 4.511, 22.543], [10.461, 6.903, 19.316], [5.019, 5.689, 18.819], [10.134, 6.831, 17.343], [6.745, 3.195, 20.749], [9.628, 1.562, 16.494], [8.444, 4.511, 22.544], [8.446, 3.256, 24.127], [10.161, 0.503, 20.966], [10.196, 2.108, 24.551], [3.195, 7.356, 24.55], [4.946, 1.785, 22.737], [10.196, 7.359, 24.551], [7.274, 7.355, 14.603], [4.014, 1.52, 15.843], [0.671, 7.38, 15.034], [8.444, 9.761, 22.539], [2.388, 4.772, 14.634], [10.377, 3.349, 19.787], [5.625, 9.607, 16.267], [3.19, 0.058, 20.826], [8.445, 7.036, 22.736], [4.749, 4.177, 16.134], [6.673, 1.667, 17.034], [8.461, 9.841, 20.438], [7.71, 3.462, 15.006], [6.63, 5.703, 20.829], [9.6, 2.902, 14.844], [6.695, 0.67, 23.027], [3.16, 3.145, 20.156], [3.243, 5.693, 20.84], [10.195, 9.799, 24.493], [1.447, 8.506, 24.123], [4.945, 9.758, 22.542], [1.447, 1.788, 22.736], [0.162, 2.497, 17.908], [1.571, 4.278, 20.473], [4.947, 4.509, 22.541], [6.696, 2.106, 24.553], [6.696, 9.797, 24.498], [4.946, 8.504, 24.125], [8.518, 6.184, 19.305], [8.445, 1.787, 22.735], [3.195, 0.67, 23.027], [3.256, 6.8, 18.882], [1.445, 7.036, 22.735], [5.061, 9.713, 20.393], [10.195, 5.922, 23.027], [4.947, 3.255, 24.125], [6.703, 3.87, 16.795], [8.627, 7.002, 15.773], [4.713, 8.182, 19.171], [4.59, 1.449, 13.055], [5.132, 0.512, 18.923], [3.787, 3.198, 14.572], [9.988, 8.729, 19.884], [1.36, 0.858, 18.707], [1.144, 4.966, 12.105], [7.592, 8.368, 17.637], [0.565, 2.788, 13.432], [4.646, 10.119, 14.525], [7.682, 10.334, 16.557], [3.446, 1.838, 18.176], [8.247, 0.459, 18.783], [1.28, 5.697, 16.101], [6.809, 5.494, 11.763], [5.269, 3.137, 18.651], [1.923, 3.114, 17.274], [1.495, 5.534, 18.867], [6.945, 0.178, 14.323], [0.5, 9.458, 14.329], [2.855, 6.812, 16.961], [2.614, 9.937, 14.651], [6.915, 8.523, 20.358], [10.162, 4.061, 16.472]]}, "structure_after_r2SCAN": {"cell_angstrom": [10.5, 10.5, 30.0], "elements": "O O Si O O O O O O Si Si Si Si O O Si O Si O O O Si Si O O Si O O Si O O O O Si O Si Si O O Si O O O O O O O O Si O O O Si O O O O Si Si Si Si O Si Si O O O O O Si O O Hf O O Hf O Hf Hf O O O Hf Hf O O Hf O Hf O Hf O O O Hf O Hf O O O O O Hf O O O O O O O O O O O O O O O O Hf O O Hf Hf O O O Hf O O Hf Hf O O O Hf O O Hf Hf O Hf Hf Hf Pa Pa O O O Pa O O O O O Pa Pa Eu O Pa O O O O O Eu O O O O", "tags": "11001001010010001110111011101010100111100110100101100101011000010011101021212121212121112222221211111221222211121111211111121122221122221221212211111111111111111111111111", "positions_angstrom": [[9.274, 1.076, 14.305], [4.545, 8.458, 10.117], [0.344, 5.976, 6.373], [9.718, 9.804, 5.562], [4.503, 1.849, 10.324], [4.152, 6.838, 8.06], [7.251, 0.693, 5.446], [9.517, 5.142, 11.29], [0.529, 8.757, 7.681], [8.309, 0.387, 13.205], [0.458, 9.596, 9.053], [3.5, 6.407, 6.633], [5.471, 5.178, 11.986], [6.832, 5.11, 6.923], [0.654, 3.058, 8.105], [5.507, 4.121, 6.792], [7.115, 0.132, 9.86], [9.615, 8.526, 11.622], [7.844, 5.627, 9.278], [6.113, 8.684, 8.066], [1.16, 2.618, 10.613], [5.364, 3.147, 9.811], [8.197, 5.951, 10.818], [4.323, 5.068, 6.176], [0.624, 9.53, 12.151], [2.018, 9.476, 11.342], [5.286, 4.373, 13.372], [5.189, 3.599, 8.3], [0.285, 2.088, 9.369], [5.562, 2.706, 5.92], [10.452, 7.254, 12.552], [8.28, 10.356, 7.649], [7.891, 1.395, 12.028], [6.818, 10.139, 8.333], [4.544, 0.043, 5.53], [1.449, 3.259, 12.085], [3.859, 1.515, 11.756], [5.286, 8.995, 12.699], [9.805, 9.178, 10.082], [5.759, 1.071, 6.083], [3.595, 9.379, 7.68], [4.644, 6.54, 12.03], [6.905, 2.788, 10.065], [9.48, 6.137, 7.303], [10.009, 9.012, 15.528], [8.721, 3.647, 7.654], [3.735, 7.748, 5.671], [1.842, 9.158, 9.798], [0.486, 8.895, 6.046], [9.261, 1.911, 9.856], [8.41, 7.508, 11.077], [1.92, 6.02, 6.851], [4.563, 8.34, 8.484], [9.864, 5.029, 14.002], [1.916, 9.595, 5.602], [4.871, 4.359, 10.737], [0.292, 7.362, 5.477], [4.436, 8.08, 11.703], [7.81, 1.509, 10.422], [8.717, 0.44, 6.178], [3.476, 9.358, 6.052], [0.119, 4.393, 5.895], [10.071, 3.192, 6.889], [10.416, 5.582, 12.584], [9.642, 1.796, 6.176], [0.574, 0.648, 8.677], [2.835, 8.297, 12.105], [2.822, 0.328, 11.589], [3.023, 2.818, 12.346], [8.234, 5.179, 7.79], [8.736, 9.468, 12.617], [5.866, 0.78, 7.679], [7.451, 5.941, 23.014], [7.802, 5.886, 17.176], [5.702, 7.054, 22.723], [7.414, 7.082, 18.943], [7.45, 4.568, 24.486], [5.732, 4.352, 20.408], [2.204, 3.277, 24.114], [7.466, 0.53, 20.928], [3.953, 4.568, 24.484], [8.83, 3.361, 18.585], [9.203, 8.528, 24.11], [7.476, 1.768, 19.246], [2.205, 9.783, 22.527], [2.582, 8.174, 19.481], [9.149, 4.462, 20.384], [11.069, 5.693, 20.957], [3.951, 5.941, 23.011], [3.952, 9.818, 24.486], [10.952, 0.694, 23.01], [10.952, 4.571, 24.486], [3.953, 2.127, 24.54], [7.453, 7.377, 24.538], [2.031, 10.009, 20.25], [2.204, 4.532, 22.53], [11.177, 6.941, 19.341], [5.787, 5.658, 18.814], [10.911, 6.71, 17.4], [7.494, 3.214, 20.735], [10.225, 1.504, 16.494], [9.201, 4.532, 22.531], [9.203, 3.277, 24.113], [10.904, 0.526, 20.976], [10.952, 2.129, 24.538], [3.952, 7.377, 24.536], [5.702, 1.806, 22.723], [10.952, 7.38, 24.538], [7.82, 7.479, 14.805], [4.274, 1.25, 15.839], [1.219, 6.627, 15.054], [9.201, 9.782, 22.526], [2.535, 3.939, 14.929], [10.979, 3.328, 20.012], [6.407, 9.625, 16.427], [3.922, 0.072, 20.792], [9.202, 7.057, 22.722], [5.083, 3.83, 16.27], [7.406, 1.669, 17.07], [9.223, 9.886, 20.433], [8.055, 3.54, 15.192], [7.348, 5.735, 20.85], [9.959, 2.969, 14.867], [7.452, 0.692, 23.013], [3.912, 3.178, 20.254], [3.998, 5.723, 20.838], [10.952, 9.82, 24.479], [2.204, 8.528, 24.11], [5.702, 9.779, 22.529], [2.204, 1.809, 22.723], [0.488, 2.4, 18.098], [2.261, 4.244, 20.458], [5.703, 4.53, 22.528], [7.453, 2.127, 24.539], [7.453, 9.818, 24.485], [5.703, 8.525, 24.112], [9.245, 6.203, 19.357], [9.202, 1.808, 22.722], [3.952, 0.692, 23.014], [4.008, 6.804, 18.956], [2.202, 7.057, 22.721], [5.813, 9.73, 20.392], [10.951, 5.943, 23.014], [5.703, 3.276, 24.112], [7.113, 3.899, 16.951], [9.281, 6.879, 15.808], [5.458, 8.165, 19.222], [4.795, 1.246, 13.065], [5.842, 0.548, 18.966], [4.303, 2.934, 14.525], [10.744, 8.733, 19.996], [1.919, 0.834, 18.739], [1.35, 4.88, 12.182], [8.424, 8.392, 17.612], [0.571, 2.612, 13.241], [5.181, 9.824, 14.729], [8.457, 10.339, 16.417], [4.026, 1.835, 18.216], [9.068, 0.525, 18.77], [2.008, 5.275, 16.529], [7.02, 5.434, 11.768], [5.982, 3.116, 18.719], [2.282, 3.294, 17.848], [2.219, 5.588, 18.958], [7.115, 0.115, 14.286], [1.352, 8.594, 14.195], [3.633, 6.531, 17.033], [3.314, 9.167, 14.974], [7.68, 8.586, 20.303], [10.658, 4.014, 16.541]]}, "run_times": ["melt and quench of 2 cells with the learned potential PET-MAD, 64 runs (170 atoms): 2,748 to 5,863 s each on 4 vCPUs (AMD EPYC, Intel Xeon).", "r²SCAN relaxation in VASP, 128 runs (170 atoms): 1,240 to 6,112 s each on 16 vCPUs (AMD EPYC, Intel Xeon).", "HSE06 single point in VASP, 4 runs (170 atoms): 1,778 to 3,280 s each on 16 vCPUs (AMD EPYC)."]}